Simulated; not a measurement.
{"guest": "Co", "face": "TiN(100)", "about": "Co in place of Ti, from the face inwards. That bears on whether it gathers at the face of a growing film of TiN, or is buried in it.", "method": "Plane-wave PAW DFT in VASP 6.6.1, with its usual datasets at 450 eV. rev-vdW-DF2 made the structures, from the proposals of the learned potential PET-MAD. RPBE, BEEF-vdW and r²SCAN+rVV10 are single points on those, with all lengths scaled to each one's own lattice. The face is an ideal one, in a small cell with no other defect, and energies are electronic unless they say otherwise. The slab is Ti48N48, 10.6 Å thick with its lowest 32 atoms held, in a cell of 0.72 nm² by 24.1 Å. Its k-mesh is 3×3 for structures and 4×4 shifted for energies, which are extrapolated from a Gaussian smearing of 0.2 eV, and have a dipole correction. The guest's runs have spin, starting with a moment on the guest or from another method's orbitals, and rev-vdW-DF2's nonlocal term has its form for spin. Against rev-vdW-DF2's, lengths are +1.1% in RPBE, +0.6% in BEEF-vdW, +0.0% in r²SCAN+rVV10. The guest is counted from ferromagnetic solid Co, and the atom that it replaces from solid Ti, which needn't be in equilibrium with this compound.", "search": "One Ti atom was replaced in each of 3 of its planes. At each site, PET-MAD relaxed 32 starts up to 1.5 Å off the site, and DFT the lowest one or two that stayed within 2.4 Å of it and left the other atoms on theirs. Any structure in which whole planes of the film had slid was set aside, even if lower, since these values are for the unfaulted film. The guest may be lower between the atoms, on top of the face, or where a neighbour has filled the site, none of which is sought here, and nor is any barrier.", "known_errors": ["Our check against measurements, mostly quoted ones, had only lone atoms in pure metals, with no halogen and only two on a lattice site. It added the interstitials' zero-point energies. For the deepest H's energy against the enthalpy of solution in the bulk, in 14 cases (H), rev-vdW-DF2 was off by a mean 0.11 eV (24% of their mean size), and by 21% in the changes between them, which met our mark. The first figure is 42% in RPBE, 52% in BEEF-vdW and 23% in r²SCAN+rVV10. For the face's state against the deepest, beside the enthalpy of segregation, in 15 cases (C, S, Si and H), rev-vdW-DF2 was off by a mean 0.29 eV (23% of their mean size), and by 56% in the changes between them, which missed our mark. The first figure is 25% in RPBE, 25% in BEEF-vdW and 30% in r²SCAN+rVV10. Those on a lattice site were off by 0.70 eV (50%) and 0.75 eV (79%), against measurements that we had marked beforehand as weak.", "In random samples, the differences between a case's states and tops moved by a mean 0.01 eV (1% of their mean size) and at most 0.10 eV, in 174 cases, with two more k-points each way in rev-vdW-DF2. Lone atoms' formation energies then moved by a mean 0.01 eV (1% of their mean size) and at most 0.14 eV, in 171 cases. The Bader charges' grid wasn't tested.", "Our DFT code, a second code with its own datasets, differed on the energies between states and tops by a mean 0.02 eV (1% of their mean size) and at most 0.14 eV, in 122 cases, and in r²SCAN+rVV10 by a mean 0.02 eV (1% of their mean size) and at most 0.15 eV, in 122 cases. It didn't repeat the formation energies.", "On lattice sites, a larger slab moved those differences in rev-vdW-DF2 by a mean 0.11 eV (13% of their mean size) and at most 0.53 eV, in 18 cases, and the formation energies by a mean 0.09 eV (5% of their mean size) and at most 0.59 eV, in 20 cases.", "Between the atoms, a larger slab moved those differences in rev-vdW-DF2 by a mean 0.08 eV (4% of their mean size) and at most 0.37 eV, in 9 cases, and the formation energies by a mean 0.05 eV (4% of their mean size) and at most 0.20 eV, in 9 cases.", "With three times the starts, on the same potential, 1 of 119 states and 1 of 15 tops were new or over 0.05 eV lower."], "sites": [{"site_under_the_outermost_atoms_Å": 0.2, "the_guest_lies": "in the site", "formation_energy_eV": {"rev-vdW-DF2": 4.22, "RPBE": 3.84, "BEEF-vdW": 3.91, "r²SCAN+rVV10": 3.77, "range": "0.45 eV, 11% of their mean size", "signs": "agree"}, "energy_over_that_at_4.2_Å_eV": {"signs": "agree"}, "in_rev-vdW-DF2": {"move_off_the_site_Å": 0.05, "height_over_the_clean_face's_outermost_atoms_Å": -0.18, "nearest_neighbours_Å": {"N": [2.04, 2.14, 2.15, 2.21, 2.21], "Ti": [2.84, 2.85]}, "bader_charge_e": 0.81, "largest_move_of_a_film_atom_Å": 0.09, "change_of_the_cell's_moment_μB": 2.3, "it_and_its_neighbours_Å": "Co 0.00 0.00 -0.18; N 0.04 0.03 -2.22; N -2.14 0.03 -0.01; N 0.04 -2.14 -0.02; N 0.03 2.20 -0.02; N 2.20 0.03 -0.02; Ti -2.03 0.03 -2.18; Ti 0.04 -2.03 -2.18"}}, {"site_under_the_outermost_atoms_Å": 2.2, "the_guest_lies": "in the site", "formation_energy_eV": {"rev-vdW-DF2": 3.97, "RPBE": 3.6, "BEEF-vdW": 3.67, "r²SCAN+rVV10": 3.51, "range": "0.46 eV, 12% of their mean size", "signs": "agree"}, "energy_over_that_at_4.2_Å_eV": {"signs": "agree"}, "in_rev-vdW-DF2": {"move_off_the_site_Å": 0.17, "height_over_the_clean_face's_outermost_atoms_Å": -2.03, "nearest_neighbours_Å": {"N": [2.12, 2.12, 2.12, 2.12, 2.15, 2.26], "Ti": [2.79, 2.79, 2.79, 2.79]}, "bader_charge_e": 0.81, "largest_move_of_a_film_atom_Å": 0.12, "change_of_the_cell's_moment_μB": 2.3, "it_and_its_neighbours_Å": "Co 0.00 0.00 -2.03; N 0.00 -2.12 -2.13; N 0.00 2.12 -2.13; N -2.12 0.00 -2.13; N 2.12 0.00 -2.13; N 0.00 0.00 0.12; N 0.00 0.00 -4.29; Ti 0.00 -2.09 -0.18; Ti 0.00 2.09 -0.18; Ti -2.09 0.00 -0.18; Ti 2.09 0.00 -0.18"}}, {"site_under_the_outermost_atoms_Å": 4.2, "the_guest_lies": "in the site", "formation_energy_eV": {"rev-vdW-DF2": 4.36, "RPBE": 3.99, "BEEF-vdW": 4.06, "r²SCAN+rVV10": 3.9, "range": "0.46 eV, 11% of their mean size", "signs": "agree"}, "in_rev-vdW-DF2": {"move_off_the_site_Å": 0.15, "height_over_the_clean_face's_outermost_atoms_Å": -4.39, "nearest_neighbours_Å": {"N": [2.04, 2.12, 2.12, 2.13, 2.13, 2.32]}, "bader_charge_e": 0.87, "largest_move_of_a_film_atom_Å": 0.07, "change_of_the_cell's_moment_μB": 2.3, "it_and_its_neighbours_Å": "Co 0.00 0.00 -4.39; N 0.00 0.00 -6.43; N 0.00 2.12 -4.29; N 2.12 0.00 -4.29; N -2.12 0.00 -4.29; N 0.00 -2.13 -4.29; N 0.00 0.00 -2.07"}}], "doubts": ["Some of these results are doubtful; see the notes after them."], "notes_on_the_results": {"doubts": ["1 of DFT's relaxations failed, so a lower state may have been missed."]}, "run_times": ["rev-vdW-DF2 single points on a crystal at several volumes in VASP, 3 runs (2 atoms): 432 to 539 s each on 16 vCPUs (AMD EPYC).", "RPBE single points on a crystal at several volumes in VASP, 3 runs (2 atoms): 38 to 76 s each on 16 vCPUs (AMD EPYC).", "BEEF-vdW single points on a crystal at several volumes in VASP, 3 runs (2 atoms): 399 to 542 s each on 16 vCPUs (AMD EPYC).", "r²SCAN+rVV10 single points on a crystal at several volumes in VASP, 3 runs (2 atoms): 128 to 214 s each on 16 vCPUs (AMD EPYC).", "a search with the learned potential PET-MAD, 4 runs (96 atoms): 50 to 86 s each on 16 vCPUs (AMD EPYC, Intel Xeon).", "rev-vdW-DF2 relaxation of a slab in VASP, with the learned potential PET-MAD choosing the steps, 6 runs (96 atoms): 2,217 to 32,329 s each on 16 vCPUs (AMD EPYC, Intel Xeon).", "rev-vdW-DF2 single point on a slab in VASP, with Bader's charges by critic2, 4 runs (96 atoms): 1,274 to 19,070 s each on 16 vCPUs (AMD EPYC, Intel Xeon).", "RPBE, BEEF-vdW and r²SCAN+rVV10 single points on a slab in VASP, 4 runs (96 atoms): 6,830 to 33,361 s each on 16 vCPUs (AMD EPYC, Intel Xeon).", "rev-vdW-DF2 test for spin in VASP (96 atoms): 16,120 s on 16 vCPUs (AMD EPYC).", "a run of VASP, with no result as it passed its time limit, 2 runs: 36,004 s each on 16 vCPUs (AMD EPYC, Intel Xeon).", "rev-vdW-DF2 relaxation of a slab in VASP, with the learned potential PET-MAD choosing the steps (96 atoms): 19,664 s on 32 vCPUs (AMD EPYC).", "RPBE single point on a slab in VASP, as a second start for a guest's moment (96 atoms): 3,281 s on 32 vCPUs (AMD EPYC).", "BEEF-vdW single point on a slab in VASP, as a second start for a guest's moment (96 atoms): 3,125 s on 32 vCPUs (AMD EPYC).", "a run of VASP, with no result as it passed its time limit: 36,004 s on 32 vCPUs (AMD EPYC).", "rev-vdW-DF2 single point on a slab in VASP, as a second start for a guest's moment (96 atoms): 2,650 s on 32 vCPUs (Intel Xeon)."]}